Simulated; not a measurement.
{"formula": "Sc3NiRu2In3", "space_group": "P-62m", "property": "relaxed structure and formation energy", "method": {"name": "r²SCAN", "program": "our DFT code", "known_error": "On alloys and other crystals with few anions or none in our tests, it missed measured formation enthalpies by 0.05 eV per atom and volumes by 1.5% on average. Its competing phases and elements may have used any of our builds. Put on one zero, their energies agreed within 0.13 meV per atom in nine of ten, but about one magnetic run in fifty ended in another state."}, "notes": ["A learned potential took the relaxation's first steps, and DFT finished it. No distortion of lower symmetry was looked for, except any that an order of spins or orbitals brings, so the crystal may be unstable against one.", "The hull is built from a list of measured and predicted phases of these elements, in the same method. Most of those were relaxed by a learned potential and then loosely by DFT, which in a few left the potential's cell as it was.", "In our tests the cohesive energies of 22 transition metals missed by 0.4 eV per atom on average, and a compound carries its elements' errors in proportion.", "The states at the Fermi level are averaged over about 0.1 eV.", "Our list of phases has no other structure of this formula, so none was compared."], "values": {"formation_energy_eV_per_atom": -0.457, "energy_above_hull_meV_per_atom": 62, "cohesive_energy_eV_per_atom": 4.52, "band_gap_eV": 0.0, "states_at_fermi_level_per_eV_per_atom": 0.83, "unenhanced_sommerfeld_coefficient_mJ_per_K2_per_mol_of_atoms": 1.96, "density_g_per_cm3": 7.49, "volume_Å3_per_atom": 18.24, "magnetic_order": "none", "dimensions_of_bonding": 3, "is_polar": false, "nearest_neighbours_Å": {"Ni–In": 2.6, "Ru–In": 2.79, "Sc–Ru": 2.84}, "neighbours": {"Sc": "4 Ru at 2.84 Å, 1 Ni at 3.01 Å, 6 In (2 at 3.03 and 4 at 3.14 Å) and 2 Sc at 3.38 Å", "Ni": "6 In at 2.60 Å and 3 Sc at 3.01 Å", "Ru": "3 In at 2.79 Å, 6 Sc at 2.84 Å and 2 Ru at 3.38 Å", "In": "2 Ni at 2.60 Å, 2 Ru at 2.79 Å and 6 Sc (2 at 3.03 and 4 at 3.14 Å)"}, "shortest_distances_of_other_pairs_Å": {"Ni–Ni": 3.38, "In–In": 3.38}, "lowest_mixture_of_other_formulas": [{"formula": "Sc2RuIn", "space_group": "P4/mmm", "share_of_atoms": 0.444, "formation_energy_eV_per_atom": -0.655}, {"formula": "RuIn3", "space_group": "P4_2/mnm", "share_of_atoms": 0.222, "formation_energy_eV_per_atom": -0.243, "structure_is_from": "the Materials Project"}, {"formula": "ScNi4In", "space_group": "F-43m", "share_of_atoms": 0.167, "formation_energy_eV_per_atom": -0.4, "structure_is_from": "the Materials Project"}, {"formula": "Sc3Ru2In", "space_group": "P4/mmm", "share_of_atoms": 0.167, "formation_energy_eV_per_atom": -0.643, "structure_is_from": "OQMD"}], "energy_above_that_mixture_meV_per_atom": 62}, "structure": {"cell": {"a": 7.484, "c": 3.384}, "sites": [["Sc", "3f", 0.4018, 0, 0], ["Ni", "1a", 0, 0, 0], ["Ru", "2d", "1/3", "2/3", 0.5], ["In", "3g", 0.737, 0, 0.5]], "relaxed_in": "r²SCAN", "before_relaxation": {"source": "a calculated one from the Alexandria database", "space_group": "P-62m", "cell": {"a": 7.518, "c": 3.442}, "sites": [["Sc", "3f", 0.402, 0, 0], ["Ni", "1a", 0, 0, 0], ["Ru", "2d", "1/3", "2/3", 0.5], ["In", "3g", 0.7368, 0, 0.5]]}}, "repeats": [{"of": "relaxation and ground state", "report": ["VASP relaxed Sc₃NiRu₂In₃ again in r²SCAN, from our DFT code's structure but with its own starting spins, with VASP's own PAW files and energies of the elements. Our DFT code's values are in brackets.", "It has space group P-62m, with a = 7.470 Å (7.484 Å), c = 3.402 Å (3.384 Å), and no atom shifted by more than 0.005 Å within the cell.", "Formation energy: −0.454 eV per atom (−0.457).", "Volume: 18.27 Å³ per atom (18.24).", "Gap: 0.00 eV (0.00)."], "run_times": {"this_calculation": ["The learned potential PET-OMat, finite-difference Hessian to precondition DFT's relaxation, 2 runs (9 atoms): 8 to 11 s each on 4 vCPUs (Intel Xeon)."]}}], "notes_on_the_results": {"notes": ["The formation energy is relative to hcp Sc (ferromagnetic in r²SCAN, unlike the real metal; the moments lower that metal by about 40 meV per Sc atom), ferromagnetic fcc Ni, hcp Ru and tetragonal In.", "No lower state came from starting with parallel spins."]}, "run_times": {"relaxation_and_ground_state": ["The learned potential PET-OMat, first guess at the structure, which DFT may not use (9 atoms): 8 s on 4 vCPUs (AMD EPYC).", "Our DFT code, r²SCAN single point, 5 runs (9 atoms): from 13 s (275 k-points, light settings) to 37 s (275 k-points, spin-polarised, light settings) on 4 vCPUs (Intel Xeon), summing to 2.2 min.", "Our DFT code, r²SCAN relaxation (9 atoms, 275 k-points, 5 steps): 38 s on 4 vCPUs (Intel Xeon).", "Our DFT code, r²SCAN relaxation (9 atoms, 735 k-points, 5 steps): 21 s on 16 vCPUs (Intel Xeon).", "Our DFT code, r²SCAN single point with band energies (9 atoms, 324 k-points, bands at 140 k-points): 17 s on 16 vCPUs (Intel Xeon).", "Together these used 22 vCPU-minutes."]}}